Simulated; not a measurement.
{"formula": "Te2O5", "space_group": "P2_1", "property": "piezoelectric response", "method": {"name": "r²SCAN, from the Berry phases and stresses of strained cells, the Born charges and the vibrations at Γ, at 0 K", "program": "dft", "known_error": "In our tests of r²SCAN on three crystals like wurtzite, d₃₃ was 2 to 20% from the measured one, and a soft crystal's coefficients, or those whose electrons' and atoms' parts largely cancel, can be much further off."}, "notes": ["The coefficients are the independent ones of one domain, in Voigt's notation, with x along a and y in the plane of a and b. e is for a held strain, and d for a free crystal.", "The values leave out spin–orbit coupling.", "The remaining notes are on the crystal's structure and ground state.", "The gap in r²SCAN is typically 20 to 30% too narrow, by our tests."], "values": {"largest_longitudinal_e_C_per_m2": 1.23, "largest_longitudinal_d_pC_per_N": 17.8, "largest_shear_d_pC_per_N": 31.2, "size_of_hydrostatic_d_pC_per_N": 14.1, "largest_longitudinal_g_mV_m_per_N": 115, "largest_thickness_coupling_k2_percent": 12.1, "largest_shear_thickness_coupling_k2_percent": 17.2, "largest_clamped_film_e31f_C_per_m2": 1.1, "largest_harvesting_figure_GPa": 9.3, "e_C_per_m2": {"e14": -0.11, "e16": 0.02, "e21": -0.15, "e22": 0.4, "e23": 1.08, "e25": -0.25, "e34": 0.91, "e36": -0.09}, "d_pC_per_N": {"d14": -3.9, "d16": -0.3, "d21": -2.5, "d22": 3.5, "d23": 13.0, "d25": -2.4, "d34": 31.2, "d36": 2.9}, "elastic_constants_GPa": {"C11": 191, "C12": 68.1, "C13": 4.5, "C22": 135, "C23": 5.8, "C33": 79.4, "C44": 30.4, "C55": 21.2, "C66": 112, "C15": -9.3, "C25": -7.8, "C35": -14.7, "C46": -13.3}}, "structure": {"cell": {"a": 5.411, "b": 4.73, "c": 8.028, "beta": 103.82}, "sites": [["Te", "2a", 0.1379, 0, 0.3785], ["Te", "2a", 0.2562, 0.3864, 0.0106], ["O", "2a", 0.0335, 0.6474, 0.0966], ["O", "2a", 0.1222, 0.347, 0.4884], ["O", "2a", 0.1676, 0.5795, 0.7931], ["O", "2a", 0.333, 0.2075, 0.2237], ["O", "2a", 0.4694, 0.1466, 0.9084]], "relaxed_in": "r²SCAN", "starting_structure": "a measured one from the Crystallography Open Database"}, "ground_state": {"method": "r²SCAN", "program": "dft", "energy_above_hull_meV_per_atom": 0, "magnetic_order": "none"}, "notes_on_the_results": {"notes": ["The longitudinal e is largest in size along (x, y, z) = (−0.11, 0.62, 0.78), at +1.23 C/m². Of that, −0.21 comes from the electrons with the atoms held, and +1.44 from the atoms' shifts.", "A plate's most nearly longitudinal thickness vibration has a coupling k² of up to 12.1%, with the plate's normal along (x, y, z) = (0.18, 0.53, 0.83). Along it, the static permittivity with the cell held is 13.9, and the stiffness against stretching is 70 GPa. A shear thickness vibration's k² is up to 17.2%, with the normal along (x, y, z) = (0.12, 0.00, 0.99).", "In a film that its substrate holds in the plane, the transverse coefficient e₃₁,f, which is the charge on its faces for a stretch in the plane, is up to 1.10 C/m² in size, with the film's normal along b. The harvesting figure e₃₁,f²/ε is up to 9.3 GPa, with the normal along b, where the film's relative permittivity is 14.6.", "In size, the largest longitudinal d is 17.8 pC/N, along (x, y, z) = (0.00, 0.60, 0.80). The largest voltage coefficient g of a plate with electrodes on its faces, which is d over the free crystal's permittivity, both along its normal, is 115 mV m/N, along (x, y, z) = (0.15, 0.61, 0.78). The largest shear coefficient of any cut is 31.2 pC/N in size, with the field along (x, y, z) = (−0.01, 0.00, 1.00), and the shear in a plane that contains the field. The hydrostatic coefficient, which is the polarisation that an equal pressure on all sides gives, is 14.1 pC/N in size. For a field along the polar axis, in whichever sense gives the larger result, the least of the three principal strain coefficients is −2.6 pC/N."]}, "run_times": {"this_property": ["r²SCAN DFPT Γ-point phonons, permittivity and Born charges with their ground state (14 atoms, 80 k-points, 96-point k-mesh for the field's response in a reduced basis): 4.8 min on 16 vCPUs (AMD EPYC).", "r²SCAN single point with Berry-phase polarisation, 9 runs (14 atoms, 90 k-points): 44 to 71 s each on 4 vCPUs (AMD EPYC), summing to 8.0 min.", "Together these used 1.8 vCPU-hours."]}}